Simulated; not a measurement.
{"formula": "CeY2PuO8", "space_group": "Pmmm", "property": "Bader charges", "method": {"name": "r²SCAN+U (U = 1 eV on Ce and 1 eV on Pu), with Bader's analysis of the density", "program": "our DFT code", "known_error": "In our tests on over 100 crystals, our DFT code's and VASP's mean charges of an element differed by 0.01 e in the median, and by about 0.3 e at most, in perchlorates, where our DFT code's match a calculation with all the electrons."}, "notes": ["Sites are numbered by element in the order of the structure's list, and are given only where an element's atoms differ by 0.05 e or more.", "A Bader charge is not an oxidation state: in a salt it's usually smaller, and in an alloy it also counts how the atoms share the space.", "Our own script averages the atoms' charges, and gives any maximum of the density on a bond between two like atoms of a non-metal or metalloid to those atoms.", "The values leave out spin–orbit coupling.", "The remaining notes are on the crystal's structure and ground state.", "In our tests on UO₂, CeO₂ and CeF₃, the gap in r²SCAN+U was about 1 to 3 eV too narrow (against the measured gaps in Chen and Kaltsoyannis, J. Phys. Chem. C 126, 11426, 2022; Lukens et al., Chemical Science, 2023; and Itoh et al., Journal of Luminescence, 2009).", "r²SCAN+U can choose the wrong magnetic order, or give one to a crystal that really has none."], "caution": "The crystal's structure or ground state is in some doubt; see the notes after the results.", "values": {"mean_charges_e": {"Ce": 2.42, "Y": 2.27, "Pu": 2.7, "O": -1.21}, "charges_of_unlike_sites_e": {"O1": -1.29, "O2": -1.18, "O3": -1.18}, "mean_basin_volumes_Å3": {"Ce": 15.0, "Y": 11.8, "Pu": 13.5, "O": 12.6}}, "structure": {"cell": {"a": 3.809, "b": 5.351, "c": 7.484}, "sites": [["Ce", "1a", 0, 0, 0], ["Y", "2t", 0.5, 0.5, 0.2529], ["Pu", "1c", 0, 0, 0.5], ["O", "2o", 0.5, 0.2487, 0], ["O", "2p", 0.5, 0.231, 0.5], ["O", "4u", 0, 0.2404, 0.2696]], "relaxed_in": "r²SCAN+U (U = 1 eV on Ce and 1 eV on Pu)", "starting_structure": "a calculated one from the Alexandria database"}, "ground_state": {"method": "r²SCAN+U", "program": "our DFT code", "energy_above_hull_meV_per_atom": 65, "magnetic_order": "antiferromagnetic", "kind_of_order_is_decided_in_this_method": false}, "notes_on_the_results": {"notes": ["The remaining notes are on the crystal's structure and ground state.", "The ground state's moments on plutonium are the spins alone, without the orbital moments that spin–orbit coupling brings. The real moments on plutonium, and their order, may be quite different, or they may vanish.", "The magnetic order is undecided, since the lowest states are too close to rank with confidence.", "The gap depends on the order: in r²SCAN+U and on the same k-points, another state, with a net moment of 2.0 μB per formula unit, has a gap that is 0.19 eV narrower."]}, "run_times": {"this_property": ["Our DFT code, r²SCAN+U single point with Bader charges (24 atoms, 120 k-points, spin-polarised): 69 s on 16 vCPUs (Intel Xeon)."]}}